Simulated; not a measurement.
{"formula": "MnGa2Br6", "space_group": "C2/c", "property": "altermagnetism and spin splitting", "method": {"name": "r²SCAN+U+rVV10 (U = 1.7 eV on Mn)", "program": "dft", "known_error": "Its classing of a given order agreed with a second analysis for all 137 antiferromagnets in our tests, so it is as sure as the calculated order and structure."}, "notes": ["The remaining notes are on the crystal's structure and ground state.", "In our tests on five chlorides and bromides, the gap in r²SCAN with a U was up to 1.5 eV too narrow.", "r²SCAN+U+rVV10 can choose the wrong magnetic order, or give one to a crystal that really has none."], "caution": "The crystal's structure or ground state is in some doubt; see the notes after the results.", "structure": {"cell": {"a": 14.516, "b": 11.404, "c": 6.626, "beta": 101.48}, "sites": [["Mn", "4e", 0, 0.0517, 0.25], ["Ga", "8f", 0.0837, 0.4238, 0.2598], ["Br", "8f", 0.1084, 0.0901, 0.5992], ["Br", "8f", 0.1682, 0.4194, 0.6208], ["Br", "8f", 0.1263, 0.2542, 0.108]], "relaxed_in": "r²SCAN+U+rVV10 (U = 1.7 eV on Mn)", "starting_structure": "a calculated one from the Alexandria database"}, "values": {"is_altermagnet": false, "largest_spin_moment_within_a_sphere_μB": 4.48}, "ground_state": {"method": "r²SCAN+U+rVV10", "program": "dft", "energy_above_hull_meV_per_atom": 39, "magnetic_order": "antiferromagnetic"}, "notes_on_the_results": {"notes": ["In the calculated order, spins are opposed in all of the Mn–Mn pairs at 3.52 Å. The real crystal's pattern can be another.", "It isn't an altermagnet, since an inversion takes one spin's atoms to the other's, which makes the two spins' bands the same at every k-point. None of the orders that were searched is one.", "The remaining notes are on the crystal's structure and ground state.", "The crystal's relaxation moved far from the starting structure."]}}